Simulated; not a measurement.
{"formula": "Sn5Te4Se", "space_group": "I4/mmm", "property": "optical response and colour of a metal", "method": {"name": "r²SCAN+rVV10", "program": "dft", "known_error": "In our tests on 21 metals, its reflectance near 633 nm missed the measured one by 4 percentage points in the median, but by 19 to 28 in copper, TiN and AuAl₂, and in an earlier test by 38 in VN."}, "notes": ["The spectrum is that of independent particles, without local fields or spin–orbit coupling. The free electrons' damping isn't calculated, but taken as 0.1 eV. The transitions between bands are smeared by 0.1 eV, and their lifetimes, which would smooth peaks and dips, are left out.", "A reflectance is a flat surface's at normal incidence, and the colour is that of its mirror reflection in daylight. They and ε are means over polarisations. The film is free-standing and has that mean ε, and the sunlight is AM1.5G. The sphere is far smaller than the wavelength, and a value for a range is a mean over photon energy. The dip is the lowest clear local minimum from 390 to 750 nm, and its place is only rough."], "caution": "Some of these results are doubtful; see the notes after them.", "structure": {"cell": {"a": 4.433, "c": 31.322}, "sites": [["Sn", "2a", 0, 0, 0], ["Sn", "4e", 0, 0, 0.2007], ["Sn", "4e", 0, 0, 0.4044], ["Te", "4e", 0, 0, 0.0998], ["Te", "4e", 0, 0, 0.3014], ["Se", "2b", 0, 0, 0.5]], "relaxed_in": "r²SCAN+rVV10", "starting_structure": "a calculated one from the Alexandria database"}, "values": {"unscreened_plasma_energy_of_free_electrons_eV": null, "polarisation_of_plasmon_and_onset": "none, as they are those of the mean ε", "lowest_plasmon_eV": null, "interband_onset_eV": null, "reflectance_percent": {"450 nm": 69, "550 nm": 73, "633 nm": 74, "650 nm": 73}, "permittivity_at_633_nm": {"ε1": -20, "ε2": 54}, "dip_in_reflectance": {"wavelength_nm": 480, "reflectance_percent": 68}, "interband_ε2": {"0.5 eV": 17, "0.75 eV": 26, "1 eV": 42, "1.25 eV": 55, "1.5 eV": 63, "2 eV": 49, "3 eV": 16, "5 eV": 2.3}, "plasmonic_quality_−ε1/ε2_at_633_nm": 0.36, "colour_CIELAB": {"L*": 88, "a*": 1, "b*": 3, "C*": 3}, "sunlight_absorbed_by_an_opaque_piece_percent": 32, "daylight_through_a_10_nm_film_percent": 11, "width_of_hyperbolic_range_eV": 0.0, "absorption_of_a_small_sphere_in_water_um2_per_um3": {"400 to 700 nm": 8.5, "700 to 1350 nm": 1.7}, "mean_interband_ε2_from_800_to_2500_nm": 42}, "ground_state": {"method": "r²SCAN+rVV10", "program": "dft", "energy_above_hull_meV_per_atom": 24, "magnetic_order": "none"}, "notes_on_the_results": {"notes": ["In this method it is a semimetal, whose few free carriers depend on how the Fermi level is smeared. Their plasma energy comes out about 0.5 eV, which is too rough to count as a value, and the plasmon gets none either.", "Up to 8 eV, the mean ε₂ of the transitions between bands has local peaks of 65 at 1.7 eV and 4.9 at 6.6 eV. It is already over 1 at 0.3 eV, the lowest energy that is looked at, so no onset is given.", "At 633 nm, depending on the polarisation, it reflects 73% across c and 76% along c, a contrast of 2 points by the unrounded values.", "The absorption of a small sphere of it in water has no strong, clear peak between 0.5 and 5 eV, but rises to 225 μm² per μm³ by 5 eV. The sphere's plasmon needs ε₁ near −3.5 and a small ε₂.", "From 1.74 eV to 1.83 eV, ε₁ is negative for one polarisation and positive for another. But to count as hyperbolic it has to be larger in size than ε₂ in both, and no such range is 0.05 eV wide. Within that stretch it comes nearest at 1.79 eV, where ε is −4.7 + 62i across c and 6.9 + 72i along c.", "The remaining notes are on the crystal's structure and ground state.", "The ground state's bands, in r²SCAN+rVV10, touch or overlap only slightly, and that functional can close a real gap."]}, "run_times": {"this_property": ["r²SCAN+rVV10 single point with independent-particle optics (10 atoms, 128 k-points, 64-point k-mesh for the optics, 158 bands, k·p interpolation between the k-points): 2.1 min on 4 vCPUs (AMD EPYC)."]}}